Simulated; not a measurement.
{"formula": "Sb2Se3", "space_group": "P2_1/m", "property": "electric field gradients and quadrupole couplings", "method": {"name": "r²SCAN+rVV10", "program": "dft", "known_error": "In our tests on 74 crystals, 83 quadrupole couplings of various elements lay typically 10% from the measured ones, and within 25% four times in five, though small ones can be far off."}, "notes": ["The gradients are for atoms at rest. Vzz is the tensor's principal value of largest size. A coupling is the size of eQVzz/h, for the isotope's tabulated quadrupole moment Q (Stone, IAEA, INDC(NDS)-0833, 2021). A site's number counts its element's sites in the structure's order.", "Spin–orbit coupling is left out, which can move the gradients at and beside Sb. In our tests it moved some heavy elements' by next to nothing, and Bi's in Bi₂Se₃ by over half."], "caution": "The crystal's structure or ground state is in some doubt; see the notes after the results.", "structure": {"cell": {"a": 6.317, "b": 3.997, "c": 11.278, "beta": 97.17}, "sites": [["Sb", "2e", 0.18, 0.25, 0.1252], ["Sb", "2e", 0.2367, 0.25, 0.4706], ["Se", "2e", 0.5888, 0.25, 0.3703], ["Se", "2e", 0.7721, 0.25, 0.0504], ["Se", "2e", 0.9334, 0.25, 0.7043]], "relaxed_in": "r²SCAN+rVV10", "starting_structure": "a calculated one from the Open Quantum Materials Database"}, "values": {"sites": {"Sb1": {"Vzz_1e21_V_per_m2": -11.0, "asymmetry": 0.09, "Vzz_axis": "towards a neighbouring Se", "isotope": "121Sb", "quadrupole_coupling_size_MHz": 144, "highest_NQR_line_MHz": 43.1}, "Sb2": {"Vzz_1e21_V_per_m2": -14.6, "asymmetry": 0.04, "Vzz_axis": "at 12° to its shortest bond (to Se)", "isotope": "121Sb", "quadrupole_coupling_size_MHz": 191, "highest_NQR_line_MHz": 57.4}, "Se1": {"Vzz_1e21_V_per_m2": 12.8, "asymmetry": 0.01}, "Se2": {"Vzz_1e21_V_per_m2": 16.3, "asymmetry": 0.0}, "Se3": {"Vzz_1e21_V_per_m2": -20.0, "asymmetry": 0.18}}}, "ground_state": {"method": "r²SCAN+rVV10", "program": "dft", "energy_above_hull_meV_per_atom": 43, "magnetic_order": "none"}, "notes_on_the_results": {"notes": ["By Löwdin's projections, Sb1's p orbital along the axis of Vzz holds 0.86 electrons, and the two across it 0.81 each on average; Sb2's p orbital along the axis of Vzz holds 0.91 electrons, and the two across it 0.81 each on average. These counts move charge from anions to cations, so they compare only between sites with like neighbours, and to about 0.03 electron. In our tests an imbalance of under 0.2 electron followed the gradient poorly.", "The remaining notes are on the crystal's structure and ground state.", "The crystal's relaxation moved far from the starting structure.", "The crystal lies 43 meV per atom above another structure of this formula, a measured one (COD 1537807) in space group Pnma, whose strongest bonds, judged by their lengths, form chains.", "In r²SCAN+rVV10, a gap as narrow as this crystal's is often half the real one, or less."]}, "run_times": {"this_property": ["r²SCAN+rVV10 single point with electric field gradients (10 atoms, 144 k-points): 10 s on 16 vCPUs (AMD EPYC).", "r²SCAN+rVV10 single point (10 atoms, 144 k-points): 12 s on 16 vCPUs (AMD EPYC).", "Together these used 5.9 vCPU-minutes."]}}